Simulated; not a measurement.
{"formula": "BaSc2(P2O7)2", "space_group": "P-1", "property": "electric field gradients and quadrupole couplings", "method": {"name": "r²SCAN", "program": "dft", "known_error": "In our tests on 74 crystals, 83 quadrupole couplings of various elements lay typically 10% from the measured ones, and within 25% four times in five, though small ones can be far off."}, "notes": ["The gradients are for atoms at rest. Vzz is the tensor's principal value of largest size. A coupling is the size of eQVzz/h, for the isotope's tabulated quadrupole moment Q (Stone, IAEA, INDC(NDS)-0833, 2021). A site's number counts its element's sites in the structure's order.", "The remaining notes are on the crystal's structure and ground state.", "The gap in r²SCAN is typically 20 to 30% too narrow, by our tests."], "caution": "Some of these results are doubtful; see the notes after them.", "structure": {"cell": {"a": 6.342, "b": 6.43, "c": 8.031, "alpha": 95.88, "beta": 100.57, "gamma": 107.18}, "sites": [["Ba", "1a", 0, 0, 0], ["Sc", "2i", 0.3784, 0.6961, 0.2279], ["P", "2i", 0.1865, 0.4703, 0.8099], ["P", "2i", 0.4734, 0.2476, 0.3324], ["O", "2i", 0.0573, 0.6689, 0.2638], ["O", "2i", 0.2161, 0.6459, 0.9625], ["O", "2i", 0.2732, 0.5992, 0.6623], ["O", "2i", 0.3094, 0.3569, 0.244], ["O", "2i", 0.326, 0.3168, 0.851], ["O", "2i", 0.4287, 0.0276, 0.2184], ["O", "2i", 0.4661, 0.2311, 0.5163]], "relaxed_in": "r²SCAN", "starting_structure": "a guess, made by putting other elements into another crystal's structure, and relaxing or resizing it with learned potentials"}, "values": {"sites": {"Ba": {"Vzz_1e21_V_per_m2": -11.2, "asymmetry": 0.99, "isotope": "137Ba", "quadrupole_coupling_size_MHz": 63.7, "highest_NQR_line_MHz": 36.6}, "Sc": {"Vzz_1e21_V_per_m2": -0.88, "asymmetry": 0.7, "Vzz_axis": "at 64° to its shortest bond (to O)", "isotope": "45Sc", "quadrupole_coupling_size_MHz": 4.7, "highest_NQR_line_MHz": 0.955}, "P1": {"Vzz_1e21_V_per_m2": 4.69, "asymmetry": 0.16}, "P2": {"Vzz_1e21_V_per_m2": 5.09, "asymmetry": 0.39}, "O1": {"Vzz_1e21_V_per_m2": 8.55, "asymmetry": 0.17, "isotope": "17O", "quadrupole_coupling_size_MHz": 5.29, "highest_NQR_line_MHz": 1.58}, "O2": {"Vzz_1e21_V_per_m2": 8.69, "asymmetry": 0.31, "isotope": "17O", "quadrupole_coupling_size_MHz": 5.38, "highest_NQR_line_MHz": 1.58}, "O3": {"Vzz_1e21_V_per_m2": 12.9, "asymmetry": 0.51, "isotope": "17O", "quadrupole_coupling_size_MHz": 7.96, "highest_NQR_line_MHz": 2.28}, "O4": {"Vzz_1e21_V_per_m2": 8.47, "asymmetry": 0.36, "isotope": "17O", "quadrupole_coupling_size_MHz": 5.24, "highest_NQR_line_MHz": 1.54}, "O5": {"Vzz_1e21_V_per_m2": 8.5, "asymmetry": 0.44, "isotope": "17O", "quadrupole_coupling_size_MHz": 5.26, "highest_NQR_line_MHz": 1.52}, "O6": {"Vzz_1e21_V_per_m2": 8.55, "asymmetry": 0.13, "isotope": "17O", "quadrupole_coupling_size_MHz": 5.29, "highest_NQR_line_MHz": 1.58}, "O7": {"Vzz_1e21_V_per_m2": 8.99, "asymmetry": 0.1, "isotope": "17O", "quadrupole_coupling_size_MHz": 5.56, "highest_NQR_line_MHz": 1.67}}}, "ground_state": {"method": "r²SCAN", "program": "dft", "energy_above_hull_meV_per_atom": 0, "magnetic_order": "none"}, "notes_on_the_results": {"notes": ["Where the asymmetry is near 1, Vzz's sign and axis say little."]}, "run_times": {"this_property": ["r²SCAN single point with electric field gradients (21 atoms, 120 k-points): 10 s on 16 vCPUs (AMD EPYC)."]}}